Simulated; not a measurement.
{"formula": "Sr2CuO2Br2", "space_group": "I4/mmm", "property": "relaxed structure and ground state", "method": {"name": "revPBE+D3", "program": "dft", "in_general": "The crystal is relaxed with density functional theory in a plane-wave PAW code, using revPBE+D3, with spin. That is revPBE, a GGA functional, with the D3(BJ) correction for dispersion forces. DFT starts from a learned potential's guess (PET-MAD or PET-OMat) where that lies near the starting structure, and from the starting structure too where the guess goes far. A few collinear magnetic orders are tried wherever a moment survives, and the relaxation keeps the starting symmetry unless such an order lowers it. All this is at 0 K, for perfectly ordered crystals, without zero-point energy, spin–orbit coupling or a Hubbard U."}, "values": {"volume_Å3_per_atom": 19.24, "density_g_per_cm3": 5.31, "formation_energy_eV_per_atom": -1.948, "band_gap_eV": 0.0, "magnetic_order": "none"}, "structure": {"cell": {"a": 3.994, "c": 16.884}, "sites": [["Sr", "4e", 0, 0, 0.4004], ["Cu", "2a", 0, 0, 0], ["O", "4c", 0, 0.5, 0], ["Br", "4e", 0, 0, 0.181]], "relaxed_in": "revPBE+D3", "starting_structure": "a calculated one from the Materials Project", "before_relaxation": {"space_group": "I4/mmm", "cell": {"a": 3.994, "c": 18.932}, "sites": [["Sr", "4e", 0, 0, 0.4101], ["Cu", "2a", 0, 0, 0], ["O", "4c", 0, 0.5, 0], ["Br", "4e", 0, 0, 0.1679]]}}, "notes_on_the_results": {"notes": ["Relaxed Sr₂CuO₂Br₂: space group I4/mmm, 7 atoms in the primitive cell, 19.24 Å³ per atom, 5.31 g/cm³", "Neighbours: Sr has 4 O at 2.61 Å, 5 Br (4 at 3.14 and 1 at 3.70 Å), 4 Cu at 3.29 Å and 1 Sr at 3.36 Å. Cu has 4 O at 2.00 Å and 2 Br at 3.06 Å [CuO₄Br₂ octahedron, uneven bonds]. O has 2 Cu at 2.00 Å (180° apart) and 4 Sr at 2.61 Å. Br has 1 Cu at 3.06 Å and 5 Sr (4 at 3.14 and 1 at 3.70 Å). The shortest Cu–Cu distance is 3.99 Å.", "The strongest bonds, judged by their lengths, form layers, and the shortest contact between those is Br–Br at 3.66 Å. The longer bonds between the layers, of which the shortest is Sr–Br at 3.70 Å, would make it count as three-dimensional if all were about 0.1 Å shorter, so calling it layered says little about how firmly the layers hold.", "Formation energy: −1.948 eV per atom, from fcc Sr (space group Fm-3m), fcc Cu (space group Fm-3m), O₂ molecules and solid Br₂ (space group Cmce).", "Magnetism: no moments. Weak ones appear on a coarse mesh of k-points, but not on the finest.", "Band gap (revPBE+D3): none, so it is a metal. The density of states at the Fermi level, averaged over about 0.1 eV, is 0.13 per eV per atom."]}, "run_times": {"this_calculation": ["revPBE+D3 single point, 8 runs: from 3 s (7 atoms, 64 k-points, spin-polarised) to 23 s (14 atoms, 100 k-points, spin-polarised, light settings) on 4 vCPUs (AMD EPYC), summing to 58 s.", "revPBE+D3 relaxation, 7 runs (spin-polarised): from 14 s (7 atoms, 675 k-points, 4 steps) to 2.4 min (14 atoms, 400 k-points, 2 steps) on 16 vCPUs, summing to 6.1 min.", "revPBE+D3 single point with band energies (7 atoms, 400 k-points, bands at 157 k-points): 7 s on 4 vCPUs (AMD EPYC).", "s-dftd3, D3 dispersion energies at several volumes (7 atoms): 1 s on 4 vCPUs (Intel Xeon).", "Together these used 1.7 vCPU-hours."]}}